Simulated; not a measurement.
{"material": "amorphous SiO₂/largely crystalline HfO₂ with an oxide layer of 75% Nd and 25% In", "family": "dipole layers between amorphous silica and largely crystalline hafnia", "design": {"dopant": "In", "codopant": "Nd", "share": 75}, "added_cations_1e14_per_cm2": {"In": 1.81, "Nd": 5.44}, "method": "Learned potentials made this structure. NEP89 quenched the two films, and PET-MAD relaxed them, and then, with every mass set to 25 u, melted the middle of the stack at 5000 K, held it at 3200 K for 4.5 ps, cooled it to 1400 K in 9 ps and then to 100 K, and relaxed it. r²SCAN in our DFT code at 500 eV (PAW, Γ point, dipole correction) then relaxed it for up to 12 steps, towards 0.12 eV/Å. Atoms tagged 0 stayed where the potentials put them, and those tagged 2 moved as one body. The undoped stacks' and crystalline oxides' values were calculated beforehand in our DFT code, with the same PAW files. A threshold shift is the vacuum step of a blank, which is the same stack with a layer of HfO₂, less this stack's. The learned potential is poor for open 4f shells, so it melted La in place of Nd, and only the DFT relaxation tells the two apart. There Nd is trivalent, with its 4f electrons held in the core, so their levels are left out of the gap.", "check_against_measurements": "This method missed its check: for six elements, differences between mean shifts were 0.32 V off, where 0.25 was allowed and predicting no change gives 0.44. That supports a large change's direction, and not its size. The other quantities are unchecked. No measured shift was compared for In. No measured shift was compared for Nd.", "limits": "There is no silicon channel, gate metal or fixed charge, and the layer was put at the interface by hand. The potentials have no explicit long-range electrostatics. PET-MAD's energies favour large dipoles more than r²SCAN's do, so it probably exaggerates differences between layers. The slab's free faces can set its gap. The melt's height is fixed by an assumed volume for each oxide, which the added thickness mostly repeats.", "note": "This is one small glass. Its step scatters from glass to glass by 0.6 to 1.2 V, depending on the layer, so only the mean of many is a prediction. A state's shares are as our DFT code divides it among the atoms, and another division would give other shares.", "caution": "Some of these results are doubtful; see the notes after them.", "zero_of_the_shifts": "The blank only adds HfO₂ to HfO₂, which should shift nothing, yet its vacuum step lies 0.26 ± 0.05 V from that of the stack with no layer, for an unknown cause. So the zero of these shifts is unsure by about that much, and those from the blank were mostly more negative than the measured ones.", "threshold_shift_of_all_cells_V": {"mean": -0.506, "standard_error": 0.07, "cells": 128, "mean_from_the_stack_with_no_layer": -0.242}, "r2SCAN": {"vacuum_step_hafnia_less_silica_eV": 1.809, "slab_gap_eV": 3.186, "highest_filled_state_shares": {"Si": 0.0, "O": 0.95, "Hf": 0.04, "In": 0.0, "Nd": 0.0}, "lowest_empty_state_shares": {"Si": 0.11, "O": 0.63, "Hf": 0.04, "In": 0.17, "Nd": 0.05}, "threshold_shift_V": -2.205, "largest_force_left_eV_per_angstrom": 0.089, "dopants": {"In": {"effective_coordination_number": 4.86, "oxygen_bond_angstrom": 2.115, "share_of_its_oxygens_on_Si": 0.5, "share_of_its_oxygens_on_Hf": 0.7}, "Nd": {"effective_coordination_number": 5.17, "oxygen_bond_angstrom": 2.373, "share_of_its_oxygens_on_Si": 0.32, "share_of_its_oxygens_on_Hf": 0.79}}, "Si_O_Si_bridges": 42, "oxygens_on_one_Si": 12, "O_O_bonds": 0}, "structure_from_the_learned_potentials": {"cell_angstrom": [10.5, 10.5, 30.0], "elements": "Si O O Si Si Si Si O O Si Si O Si O O O O O O Si O O Si O O O O Si O Si O Si O O O O O O Si O O O Si O Si O Si Si O Si O Si Si O O Si O O O O O O O Si O Si O O O O O O O O O O Hf O O O O O O Hf Hf O Hf Hf Hf Hf O Hf O O Hf Hf Hf O O O O O O Hf Hf O O O O O O O Hf O O Hf O O O O O Hf O Hf O O O O O O O Hf O Hf O Hf Hf O O O Hf O Hf Hf In O O O O O O Nd Nd O Nd O Nd Nd Nd O O In O O", "tags": "11100111110010101000110110011010100010101011100001110010100110110111010111121121121111111211121121112122112111212211122121112212122112112111221111111111111111111111", "positions_angstrom": [[9.473, 8.953, 13.692], [5.06, 5.314, 10.206], [2.463, 9.369, 11.314], [3.596, 3.694, 6.534], [5.059, 10.08, 8.354], [7.519, 7.493, 10.81], [2.539, 1.618, 16.445], [8.341, 1.06, 11.492], [9.979, 9.677, 12.286], [2.243, 7.865, 11.902], [6.963, 6.134, 8.121], [6.933, 4.547, 8.412], [9.117, 10.155, 11.008], [4.485, 0.013, 5.143], [5.686, 3.342, 16.491], [4.47, 0.942, 7.657], [2.087, 7.956, 13.503], [0.477, 1.61, 7.801], [4.698, 9.013, 7.206], [1.615, 8.083, 6.992], [5.11, 5.193, 12.992], [10.238, 6.005, 9.228], [4.222, 6.594, 6.487], [9.959, 2.674, 10.304], [9.095, 3.321, 12.832], [10.227, 4.294, 7.143], [6.672, 10.283, 8.52], [3.895, 10.105, 11.346], [7.929, 9.306, 13.972], [5.058, 1.201, 6.14], [6.301, 7.043, 11.793], [3.952, 9.093, 5.742], [9.924, 10.383, 9.639], [4.401, 7.62, 5.206], [2.312, 8.982, 5.783], [0.42, 6.954, 6.92], [3.552, 6.951, 11.568], [8.428, 6.353, 7.418], [4.504, 3.878, 9.624], [5.656, 6.439, 7.229], [0.491, 4.851, 11.378], [4.059, 3.789, 8.081], [3.073, 2.58, 11.995], [3.41, 3.593, 10.771], [7.108, 3.215, 9.278], [4.502, 2.638, 5.69], [7.608, 0.792, 7.621], [0.862, 3.185, 7.618], [8.03, 2.126, 8.493], [10.351, 6.228, 10.796], [4.369, 5.691, 15.699], [0.831, 3.474, 10.552], [9.959, 5.845, 7.659], [2.048, 3.235, 6.518], [7.899, 9.061, 10.902], [10.395, 0.1, 8.054], [7.006, 7.177, 9.339], [1.39, 3.783, 9.044], [3.802, 5.15, 5.885], [4.557, 9.823, 9.88], [3.833, 1.204, 11.613], [8.996, 0.065, 7.192], [0.918, 1.956, 16.556], [4.919, 6.081, 11.669], [0.916, 9.347, 7.793], [8.81, 2.655, 11.428], [5.63, 2.696, 9.677], [4.653, 9.617, 12.717], [6.688, 1.162, 6.305], [1.47, 2.483, 11.698], [2.917, 7.122, 7.401], [8.806, 6.562, 11.285], [3.02, 1.13, 17.93], [1.336, 3.475, 20.268], [6.09, 10.154, 18.768], [6.836, 0.218, 24.857], [7.378, 2.413, 15.903], [9.436, 4.325, 17.951], [8.766, 5.994, 23.217], [5.457, 7.257, 18.528], [2.82, 0.667, 15.183], [10.03, 3.954, 22.475], [8.51, 4.157, 15.419], [8.193, 3.566, 19.353], [6.921, 6.314, 19.859], [6.467, 4.629, 18.891], [2.158, 10.211, 19.247], [5.026, 8.913, 19.901], [0.247, 2.316, 21.499], [5.363, 5.794, 23.726], [9.233, 7.552, 21.029], [5.682, 2.223, 21.952], [0.665, 9.814, 17.986], [3.676, 9.385, 23.685], [7.807, 0.554, 19.326], [10.337, 5.878, 21.776], [7.702, 7.572, 22.51], [1.368, 0.718, 20.732], [6.336, 3.029, 14.045], [3.45, 4.971, 19.837], [6.748, 4.795, 24.7], [10.116, 7.549, 16.902], [0.468, 7.495, 22.98], [5.596, 9.836, 23.666], [4.571, 3.924, 14.893], [6.658, 8.211, 20.789], [7.51, 2.66, 22.767], [6.345, 6.022, 21.903], [8.515, 5.11, 20.518], [4.081, 2.434, 20.729], [2.088, 2.457, 22.601], [0.558, 6.107, 19.748], [2.84, 0.529, 22.429], [6.161, 7.865, 23.837], [9.13, 1.542, 15.127], [3.987, 7.156, 16.98], [3.656, 7.598, 21.28], [6.481, 0.25, 22.049], [4.722, 4.081, 22.703], [3.1, 3.15, 16.255], [3.609, 6.526, 24.228], [2.991, 3.985, 21.605], [9.281, 2.057, 20.087], [8.949, 5.851, 16.722], [8.644, 9.251, 23.128], [9.988, 0.786, 22.572], [6.494, 0.616, 15.497], [9.0, 2.381, 24.806], [9.178, 9.851, 20.182], [1.936, 5.62, 22.194], [4.556, 1.272, 23.253], [9.851, 8.352, 18.939], [0.327, 5.433, 15.63], [8.278, 0.91, 23.687], [4.923, 8.58, 15.768], [10.287, 9.29, 21.918], [8.402, 4.037, 23.901], [6.636, 2.209, 20.055], [1.084, 8.555, 20.169], [7.524, 6.6, 15.549], [2.559, 7.653, 22.984], [1.554, 9.584, 22.733], [2.452, 6.809, 19.803], [0.767, 7.396, 15.255], [3.416, 9.309, 14.584], [3.279, 3.086, 13.479], [9.788, 7.354, 13.736], [7.675, 3.592, 10.754], [2.447, 6.192, 17.83], [0.897, 7.374, 11.16], [8.634, 9.882, 17.739], [0.119, 3.244, 14.599], [1.255, 4.238, 18.2], [8.247, 7.015, 18.412], [6.519, 0.585, 13.339], [3.312, 8.526, 18.731], [7.022, 8.818, 16.438], [7.522, 5.283, 13.617], [4.767, 3.055, 18.626], [10.484, 9.42, 14.904], [2.418, 8.136, 16.033], [10.095, 0.273, 16.486], [3.76, 10.252, 20.743], [7.873, 1.993, 17.811]]}, "structure_after_r2SCAN": {"cell_angstrom": [10.5, 10.5, 30.0], "elements": "Si O O Si Si Si Si O O Si Si O Si O O O O O O Si O O Si O O O O Si O Si O Si O O O O O O Si O O O Si O Si O Si Si O Si O Si Si O O Si O O O O O O O Si O Si O O O O O O O O O O Hf O O O O O O Hf Hf O Hf Hf Hf Hf O Hf O O Hf Hf Hf O O O O O O Hf Hf O O O O O O O Hf O O Hf O O O O O Hf O Hf O O O O O O O Hf O Hf O Hf Hf O O O Hf O Hf Hf In O O O O O O Nd Nd O Nd O Nd Nd Nd O O In O O", "tags": "11100111110010101000110110011010100010101011100001110010100110110111010111121121121111111211121121112122112111212211122121112212122112112111221111111111111111111111", "positions_angstrom": [[9.713, 8.678, 13.586], [5.136, 5.233, 10.15], [2.574, 9.277, 11.287], [3.596, 3.694, 6.534], [5.059, 10.08, 8.354], [7.564, 7.451, 10.823], [2.824, 1.382, 16.321], [8.439, 0.987, 11.528], [10.117, 9.532, 12.202], [2.386, 7.751, 11.809], [6.963, 6.134, 8.121], [6.933, 4.547, 8.412], [9.19, 10.079, 11.012], [4.485, 0.013, 5.143], [5.884, 2.786, 16.341], [4.47, 0.942, 7.657], [2.29, 7.79, 13.403], [0.477, 1.61, 7.801], [4.698, 9.013, 7.206], [1.615, 8.083, 6.992], [5.269, 4.93, 12.858], [10.25, 5.968, 9.217], [4.222, 6.594, 6.487], [9.952, 2.67, 10.252], [9.201, 3.316, 12.758], [10.227, 4.294, 7.143], [6.672, 10.283, 8.52], [3.966, 10.067, 11.336], [8.159, 8.943, 13.885], [5.058, 1.201, 6.14], [6.384, 6.936, 11.807], [3.952, 9.093, 5.742], [9.944, 10.364, 9.625], [4.401, 7.62, 5.206], [2.312, 8.982, 5.783], [0.42, 6.954, 6.92], [3.685, 6.823, 11.485], [8.428, 6.353, 7.418], [4.512, 3.824, 9.621], [5.656, 6.439, 7.229], [0.538, 4.833, 11.37], [4.059, 3.789, 8.081], [3.058, 2.521, 11.977], [3.417, 3.551, 10.766], [7.098, 3.206, 9.274], [4.502, 2.638, 5.69], [7.608, 0.792, 7.621], [0.862, 3.185, 7.618], [8.03, 2.126, 8.493], [10.42, 6.215, 10.788], [4.884, 5.297, 15.555], [0.822, 3.458, 10.544], [9.959, 5.845, 7.659], [2.048, 3.235, 6.518], [7.921, 9.036, 10.914], [10.395, 0.1, 8.054], [7.019, 7.17, 9.345], [1.39, 3.783, 9.044], [3.802, 5.15, 5.885], [4.586, 9.799, 9.854], [3.783, 1.151, 11.56], [8.996, 0.065, 7.192], [1.195, 1.685, 16.304], [5.038, 5.941, 11.642], [0.916, 9.347, 7.793], [8.828, 2.599, 11.406], [5.627, 2.633, 9.616], [4.818, 9.577, 12.629], [6.688, 1.162, 6.305], [1.448, 2.443, 11.678], [2.917, 7.122, 7.401], [8.873, 6.551, 11.243], [3.301, 0.849, 17.781], [1.747, 3.017, 20.012], [6.456, 9.729, 18.542], [7.227, -0.197, 24.622], [7.655, 2.052, 15.783], [9.83, 3.948, 17.73], [9.157, 5.579, 22.982], [5.842, 6.893, 18.248], [3.291, 0.52, 15.044], [10.421, 3.539, 22.241], [8.661, 3.863, 15.323], [8.574, 3.163, 19.118], [7.278, 5.894, 19.638], [6.888, 4.249, 18.562], [2.516, 9.822, 19.018], [5.388, 8.501, 19.688], [0.629, 1.899, 21.268], [5.755, 5.379, 23.492], [9.624, 7.146, 20.795], [6.062, 1.826, 21.736], [0.992, 9.546, 17.769], [4.068, 8.971, 23.45], [8.149, 0.16, 19.162], [10.724, 5.465, 21.565], [8.094, 7.157, 22.276], [1.735, 0.288, 20.52], [6.507, 2.637, 13.879], [3.857, 4.551, 19.597], [7.14, 4.381, 24.466], [10.492, 7.174, 16.776], [0.86, 7.08, 22.746], [5.987, 9.422, 23.432], [4.786, 3.52, 14.818], [7.022, 7.792, 20.557], [7.901, 2.246, 22.532], [6.729, 5.591, 21.655], [8.869, 4.71, 20.276], [4.443, 1.994, 20.536], [2.479, 2.042, 22.367], [0.962, 5.648, 19.537], [3.232, 0.114, 22.194], [6.553, 7.45, 23.602], [9.383, 1.249, 14.857], [4.349, 6.801, 16.771], [4.031, 7.185, 21.022], [6.873, -0.165, 21.814], [5.113, 3.666, 22.468], [3.33, 2.953, 16.265], [4.001, 6.111, 23.994], [3.366, 3.559, 21.392], [9.616, 1.658, 19.907], [9.254, 5.519, 16.586], [9.036, 8.837, 22.893], [10.38, 0.371, 22.337], [6.838, 0.217, 15.458], [9.392, 1.966, 24.571], [9.523, 9.475, 20.0], [2.328, 5.205, 21.959], [4.948, 0.857, 23.018], [10.19, 8.017, 18.728], [0.576, 5.111, 15.376], [8.669, 0.495, 23.452], [5.227, 8.217, 15.528], [10.679, 8.885, 21.702], [8.794, 3.622, 23.667], [6.974, 1.852, 19.788], [1.454, 8.147, 19.89], [7.876, 6.372, 15.413], [2.951, 7.238, 22.75], [1.946, 9.169, 22.498], [2.813, 6.402, 19.56], [1.042, 7.092, 15.093], [3.67, 9.079, 14.534], [3.213, 3.008, 13.476], [10.106, 7.099, 13.517], [7.653, 3.512, 10.764], [2.841, 5.778, 17.593], [1.052, 7.313, 11.008], [8.967, 9.494, 17.569], [0.289, 3.007, 14.429], [1.597, 3.887, 17.992], [8.587, 6.678, 18.222], [6.773, 0.218, 13.317], [3.681, 8.135, 18.483], [7.289, 8.482, 16.364], [7.605, 5.029, 13.603], [5.069, 2.792, 18.508], [10.722, 9.122, 14.803], [2.722, 7.766, 15.874], [10.319, 0.041, 16.345], [4.132, 9.838, 20.503], [8.343, 1.575, 17.59]]}, "notes_on_the_results": {"known_limit": "Where our DFT code holds a lanthanide's 4f shell in the core, it uses pslibrary's PAW files with an added f projector. That projector was set by agreement with VASP, so a repeat in VASP isn't wholly independent. "}, "run_times": ["melt and quench of 2 cells with the learned potential PET-MAD, 64 runs (164 atoms): 2,383 to 6,488 s each on 4 vCPUs (AMD EPYC, Intel Xeon).", "r²SCAN relaxation in our DFT code, 128 runs (164 atoms): 178 to 1,226 s each on 16 vCPUs (AMD EPYC, Intel Xeon).", "HSE06 single point in our DFT code, 4 runs (164 atoms): 500 to 1,017 s each on 16 vCPUs (AMD EPYC, Intel Xeon)."]}